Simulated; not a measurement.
{"formula": "P", "space_group": "P-3m1", "property": "lattice thermal conductivity", "of": {"temperature_K": 600}, "method": {"name": "the phonons' Boltzmann equation with three-phonon, four-phonon and isotope scattering, and wave-like tunnelling between branches, on forces from r²SCAN+rVV10", "program": "The DFT code, phono3py 4.13 and FourPhonon 1.3, with our own scripts for the force constants", "known_error": "In our test of r²SCAN+rVV10 near 300 K on 14 crystals of layers or chains, and none of molecules, it was typically a factor of 1.4 from the measured value, and mostly too high."}, "notes": ["The conductivity is a mean over directions, for the perfect lattice as it is at 0 K, whether or not that survives to this temperature.", "The force constants were fitted to the forces in 86 randomly displaced supercells.", "Across weak bonds the value is the least sure: in three layered crystals, other random supercells moved it by 11 to 24%, and the ratio of the best direction to the worst by up to 37%.", "The strongest bonds set the cubic forces' share, which says little of a loosely held atom.", "The carriers' medians are weighted by the heat that each mode carries, and that of the free path needn't be the product of the other two. These medians follow whichever modes still carry the heat, so more scattering can raise them.", "The carriers' speed along a direction is only its part that way, and the figures that name no direction are of the mean.", "Branches are counted from the lowest at each wavevector.", "The phonons' mesh has 10,625 wavevectors, and a listed mode's share of the heat is that of all its equivalent wavevectors together. The modes nearest Γ also stand for the longer waves that the mesh misses, so their shares, and those of the lowest frequencies, depend on the mesh. The four-phonon rates are sampled at random, so the lifetime and share of a mode that is scattered mostly that way can be far off.", "The grains' walls are taken to scatter every phonon. The values by axis within one grain include tunnelling.", "Wavevectors q are in the reciprocal axes of the conventional cell."], "caution": "The crystal's structure or ground state is in some doubt; see the notes after the results.", "values": {"conductivity_W_per_m_K": 32, "conductivity_by_axis_W_per_m_K": {"a": 46, "b": 46, "c": 3.1}, "isotopically_pure_conductivity_W_per_m_K": 32, "conductivity_in_100_nm_grains_W_per_m_K": 19, "conductivity_by_axis_within_one_100_nm_grain_W_per_m_K": {"a": 28, "b": 28, "c": 1.5}, "frequency_below_which_heat_is_carried_in_100_nm_grains_cm-1": {"50%": 135, "90%": 196}, "percent_of_heat_by_the_lowest_three_branches_in_100_nm_grains": 95, "lattice_thermal_diffusivity_mm2_per_s": 17, "isochoric_heat_capacity_MJ_per_m3_K": 1.83, "heat_carriers": {"median_free_path_nm": 50, "median_speed_km_per_s": 4.2, "median_lifetime_ps": 9.6, "percent_of_heat_capacity_that_carries_half_the_heat": 4.8}, "heat_carriers_along_the_best_direction": {"median_speed_km_per_s": 3.6, "median_lifetime_ps": 9.4, "percent_of_heat_capacity_that_carries_half_the_heat": 3.2}, "heat_carriers_along_the_worst_direction": {"median_speed_km_per_s": 1.9, "median_lifetime_ps": 35, "percent_of_heat_capacity_that_carries_half_the_heat": 0.12}, "frequency_below_which_heat_is_carried_cm-1": {"50%": 123, "90%": 183}, "percent_of_heat_by_frequency_cm-1": {"0 to 25": 2, "25 to 50": 15, "50 to 75": 8, "75 to 100": 12, "100 to 125": 15, "125 to 150": 18, "150 to 175": 17, "175 to 200": 7, "200 to 225": 3, "over 225": 4}, "percent_of_heat_by_branch": {"1": 17, "2": 41, "3": 39, "4": 0, "5": 0, "6": 3}, "modes_that_carry_the_most_heat": [{"branch": 3, "at": "q = (1/25, 0, 0)", "equivalent_wavevectors": 6, "frequency_cm-1": 40, "speed_km_per_s": 8.4, "lifetime_ps": 88, "percent_of_heat": 2.5}, {"branch": 3, "at": "q = (1/25, 0, 1/17)", "equivalent_wavevectors": 6, "frequency_cm-1": 42, "speed_km_per_s": 8.2, "lifetime_ps": 72, "percent_of_heat": 1.7}, {"branch": 3, "at": "q = (0, 1/25, 1/17)", "equivalent_wavevectors": 6, "frequency_cm-1": 41, "speed_km_per_s": 8.2, "lifetime_ps": 61, "percent_of_heat": 1.4}, {"branch": 2, "at": "q = (1/25, 0, 0)", "equivalent_wavevectors": 6, "frequency_cm-1": 27, "speed_km_per_s": 5.5, "lifetime_ps": 110, "percent_of_heat": 1.4}, {"branch": 3, "at": "q = (0, 0, 1/17)", "equivalent_wavevectors": 2, "frequency_cm-1": 12, "speed_km_per_s": 2.9, "lifetime_ps": 930, "percent_of_heat": 1.0}, {"branch": 2, "at": "q = (0, 1/25, 1/17)", "equivalent_wavevectors": 6, "frequency_cm-1": 29, "speed_km_per_s": 5.3, "lifetime_ps": 98, "percent_of_heat": 0.9}, {"branch": 3, "at": "q = (1/25, 1/25, 1/17)", "equivalent_wavevectors": 12, "frequency_cm-1": 69, "speed_km_per_s": 7.9, "lifetime_ps": 23, "percent_of_heat": 0.8}, {"branch": 3, "at": "q = (1/25, 0, 2/17)", "equivalent_wavevectors": 6, "frequency_cm-1": 45, "speed_km_per_s": 7.8, "lifetime_ps": 45, "percent_of_heat": 0.7}], "heat_capacity_weighted_anharmonic_linewidth_percent_of_frequency": 0.93, "cubic_forces_at_classical_thermal_displacements_percent_of_harmonic": 20, "four_phonon_percent_of_heat_carrying_phonons_scattering": 22, "tunnelling_percent_of_conductivity": 0}, "structure": {"cell": {"a": 3.27, "c": 4.658}, "sites": [["P", "2d", "1/3", "2/3", 0.1317]], "relaxed_in": "r²SCAN+rVV10", "starting_structure": "a calculated one from the Alexandria database"}, "ground_state": {"method": "r²SCAN+rVV10", "program": "dft", "energy_above_hull_meV_per_atom": 53, "magnetic_order": "none"}, "notes_on_the_results": {"notes": ["The conductivity would be 72% higher without four-phonon scattering, and 22% lower in the relaxation-time approximation. The rise without four-phonon scattering is more than those collisions' share suggests, partly since it rests on modes with little other scattering, which are sampled coarsely.", "Our own correction for the longest sound waves, which phono3py's mesh samples poorly, gives 4% of the conductivity.", "By the fitted force constants, the lowest optical mode at Γ is 435 cm⁻¹, moving the atoms mostly perpendicular to c; and the lowest mode of the waves that double the cell, at A, is 44 cm⁻¹, moving the atoms mostly perpendicular to c.", "A separate calculation of its harmonic spectrum, by frozen waves, found no imaginary mode at its own wavevectors.", "The remaining notes are on the crystal's structure and ground state.", "The crystal lies 53 meV per atom above another structure of this formula, in space group P2/c.", "In r²SCAN+rVV10, a gap as narrow as this crystal's is often half the real one, or less."]}, "run_times": {"this_property": ["Drawing of randomly displaced supercells: 1 s on 4 vCPUs (AMD EPYC).", "r²SCAN+rVV10 single point, 34 runs: from 4 s (32 atoms, 9 k-points) to 11 s (30 atoms, 32 k-points) on 16 vCPUs, summing to 3.6 min.", "r²SCAN+rVV10 single point, 56 runs: from 7 s (18 atoms, 12 k-points) to 14 s (20 atoms, 18 k-points) on 4 vCPUs (AMD EPYC), summing to 9.5 min.", "phono3py and FourPhonon, phonon Boltzmann transport with three-phonon scattering and randomly sampled four-phonon processes, after a fit of force constants to given forces (2 atoms, 10,625 three-phonon q-points): 11 min on 16 vCPUs (AMD EPYC).", "Together these used 4.5 vCPU-hours."]}}